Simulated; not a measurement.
{"formula": "Cs2HgO2", "space_group": "I4/mmm", "property": "lattice thermal conductivity", "of": {"temperature_K": 300}, "method": {"name": "the phonons' Boltzmann equation with three-phonon, four-phonon and isotope scattering, and wave-like tunnelling between branches, on forces from r²SCAN+rVV10", "program": "The DFT code, phono3py 4.13 and FourPhonon 1.3, with our own scripts for the force constants", "known_error": "In our test of r²SCAN near 300 K on 7 crystals with such strongly damped phonons, it was typically a factor of 1.4 from the measured value, and mostly too low."}, "notes": ["The conductivity is a mean over directions, for the perfect lattice as it is at 0 K, whether or not that survives to this temperature.", "The force constants were fitted to the forces in 102 randomly displaced supercells, with Born charges found by perturbation theory with r²SCAN.", "The strongest bonds set the cubic forces' share, which says little of a loosely held atom.", "The carriers' medians are weighted by the heat that each mode carries, and that of the free path needn't be the product of the other two. These medians follow whichever modes still carry the heat, so more scattering can raise them.", "Branches are counted from the lowest at each wavevector.", "The phonons' mesh has 2,890 wavevectors, and a listed mode's share of the heat is that of all its equivalent wavevectors together. The modes nearest Γ also stand for the longer waves that the mesh misses, so their shares, and those of the lowest frequencies, depend on the mesh. The four-phonon rates are sampled at random, so the lifetime and share of a mode that is scattered mostly that way can be far off.", "Tunnelling between branches is in the conductivity, and is left out of the shares of the heat and of the medians.", "Wavevectors q are in the reciprocal axes of the conventional cell.", "The values leave out spin–orbit coupling.", "The remaining notes are on the crystal's structure and ground state.", "The gap in r²SCAN+rVV10 is typically 20 to 30% too narrow, by our tests."], "caution": "Some of these results are doubtful; see the notes after them.", "structure": {"cell": {"a": 4.347, "c": 14.501}, "sites": [["Cs", "4e", 0, 0, 0.3355], ["Hg", "2a", 0, 0, 0], ["O", "4e", 0, 0, 0.1354]], "relaxed_in": "r²SCAN+rVV10", "starting_structure": "a measured one from the Crystallography Open Database"}, "values": {"conductivity_W_per_m_K": 1.6, "conductivity_by_axis_W_per_m_K": {"a": 1.3, "b": 1.3, "c": 2.3}, "isotopically_pure_conductivity_W_per_m_K": 1.6, "conductivity_in_100_nm_grains_W_per_m_K": 1.4, "conductivity_by_axis_within_one_100_nm_grain_W_per_m_K": {"a": 1.1, "b": 1.1, "c": 2.0}, "frequency_below_which_heat_is_carried_in_100_nm_grains_cm-1": {"50%": 38, "90%": 93}, "percent_of_heat_by_the_lowest_three_branches_in_100_nm_grains": 69, "lattice_thermal_diffusivity_mm2_per_s": 1.2, "isochoric_heat_capacity_MJ_per_m3_K": 1.38, "heat_carriers": {"median_free_path_nm": 9.1, "median_speed_km_per_s": 1.3, "median_lifetime_ps": 7.0, "percent_of_heat_capacity_that_carries_half_the_heat": 5.2}, "frequency_below_which_heat_is_carried_cm-1": {"50%": 35, "90%": 80}, "percent_of_heat_by_frequency_cm-1": {"0 to 25": 32, "25 to 50": 41, "50 to 75": 16, "75 to 100": 2, "100 to 125": 0, "125 to 150": 0, "150 to 175": 1, "175 to 200": 1, "200 to 225": 0, "225 to 250": 2, "over 250": 4}, "percent_of_heat_by_branch": {"1": 30, "2": 20, "3": 24, "4": 6, "5": 6, "6": 2, "7 to 15": 12}, "modes_that_carry_the_most_heat": [{"branch": 3, "at": "q = (1/17, 0, 1/5)", "equivalent_wavevectors": 8, "frequency_cm-1": 18, "speed_km_per_s": 2.9, "lifetime_ps": 39, "percent_of_heat": 2.8}, {"branch": 3, "at": "q = (1/17, 0, 0)", "equivalent_wavevectors": 4, "frequency_cm-1": 11, "speed_km_per_s": 2.3, "lifetime_ps": 72, "percent_of_heat": 2.0}, {"branch": 1, "at": "q = (1/17, 1/17, 0)", "equivalent_wavevectors": 4, "frequency_cm-1": 6, "speed_km_per_s": 0.95, "lifetime_ps": 320, "percent_of_heat": 1.3}, {"branch": 3, "at": "q = (0, 0, 1/5)", "equivalent_wavevectors": 2, "frequency_cm-1": 15, "speed_km_per_s": 3.2, "lifetime_ps": 47, "percent_of_heat": 1.2}, {"branch": 1, "at": "q = (1/17, 0, 0)", "equivalent_wavevectors": 4, "frequency_cm-1": 5, "speed_km_per_s": 1.1, "lifetime_ps": 200, "percent_of_heat": 1.2}, {"branch": 1, "at": "q = (1/17, 1/17, 1/5)", "equivalent_wavevectors": 8, "frequency_cm-1": 8, "speed_km_per_s": 1.1, "lifetime_ps": 120, "percent_of_heat": 1.1}, {"branch": 3, "at": "q = (1/17, 1/17, 1/5)", "equivalent_wavevectors": 8, "frequency_cm-1": 21, "speed_km_per_s": 2.7, "lifetime_ps": 17, "percent_of_heat": 1.0}, {"branch": 3, "at": "q = (2/17, 0, 1/5)", "equivalent_wavevectors": 8, "frequency_cm-1": 25, "speed_km_per_s": 2.5, "lifetime_ps": 20, "percent_of_heat": 0.9}], "heat_capacity_weighted_anharmonic_linewidth_percent_of_frequency": 5.7, "cubic_forces_at_classical_thermal_displacements_percent_of_harmonic": 24, "four_phonon_percent_of_heat_carrying_phonons_scattering": 16, "tunnelling_percent_of_conductivity": 9}, "ground_state": {"method": "r²SCAN+rVV10", "program": "dft", "energy_above_hull_meV_per_atom": 0, "magnetic_order": "none"}, "notes_on_the_results": {"notes": ["The conductivity would be 30% higher without four-phonon scattering, and unchanged in the relaxation-time approximation.", "Our own correction for the longest sound waves, which phono3py's mesh samples poorly, gives 5% of the conductivity.", "The grains' walls are taken to scatter every phonon. The conductivity in grains includes 0.14 W/(m K) of tunnelling, which was calculated again with the walls' scattering added to the modes' widths. The values by axis within one grain include tunnelling.", "Tunnelling isn't calculated again for the mean values without four-phonon scattering and with one isotope of each element, but is held at 0.14 W/(m K).", "By the fitted force constants, the lowest optical mode at Γ is 50 cm⁻¹, moving the atoms mostly perpendicular to c, with 84% of its kinetic energy on Cs and 16% on O; and the lowest mode of the waves that double the cell, at the zone-boundary point q = (0, 0, 1), is 26 cm⁻¹, moving the atoms mostly perpendicular to c, with 87% of its kinetic energy on Cs and 13% on O. Under 40 cm⁻¹ the fit can be off by tens of cm⁻¹, and can hide a weak instability. A mode can be low because its atoms are heavy, so these shares needn't show which atom is held most loosely.", "At 300 K its phonons are strongly damped. Heat then also shifts their frequencies, which is left out, and can change the value by a third or more.", "A separate calculation of its harmonic spectrum, by frozen waves, found no imaginary mode at its own wavevectors."]}, "run_times": {"this_property": ["Drawing of randomly displaced supercells: 1 s on 4 vCPUs (AMD EPYC).", "r²SCAN+rVV10 single point, 90 runs: from 9 s (20 atoms, 4 k-points) to 21 s (30 atoms, 6 k-points) on 4 vCPUs (AMD EPYC), summing to 23 min.", "r²SCAN+rVV10 single point, 16 runs (30 atoms): from 7 s (2×2×2 k-mesh) to 12 s (12 k-points) on 16 vCPUs (AMD EPYC), summing to 2.5 min.", "r²SCAN DFPT permittivity and Born charges with their ground state (5 atoms, 100 k-points, further k-points of its own for the field's response): 17 s on 4 vCPUs (AMD EPYC).", "phono3py and FourPhonon, phonon Boltzmann transport with three-phonon scattering and randomly sampled four-phonon processes, after a fit of force constants to given forces (5 atoms, 2,890 three-phonon q-points): 3.0 min on 16 vCPUs (AMD EPYC).", "Together these used 3.0 vCPU-hours."]}}